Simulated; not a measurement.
{"formula": "Pd3IrTe8", "space_group": "C2/m", "property": "electric field gradients and quadrupole couplings", "method": {"name": "r²SCAN+rVV10", "program": "our DFT code", "known_error": "These runs use's own PAW data, which differ from the ground state's."}, "notes": ["The gradients are for atoms at rest. Vzz is the tensor's principal value of largest size. A coupling is the size of eQVzz/h, for the isotope's tabulated quadrupole moment Q (Stone, IAEA, INDC(NDS)-0833, 2021). A site's number counts its element's sites in the structure's order.", "Spin–orbit coupling is left out, which can move the gradients at and beside Ir and Te. In our tests it moved some heavy elements' by next to nothing, and Bi's in Bi₂Se₃ by over half."], "values": {"sites": {"Pd1": {"Vzz_1e21_V_per_m2": 2.36, "asymmetry": 0.28, "isotope": "105Pd", "quadrupole_coupling_size_MHz": 37.7, "highest_NQR_line_MHz": 11.1}, "Pd2": {"Vzz_1e21_V_per_m2": 2.18, "asymmetry": 0.49, "isotope": "105Pd", "quadrupole_coupling_size_MHz": 34.9, "highest_NQR_line_MHz": 10.0}, "Ir": {"Vzz_1e21_V_per_m2": 8.88, "asymmetry": 0.32, "Vzz_axis": "at 67° to its shortest bond (to Te)", "isotope": "191Ir", "quadrupole_coupling_size_MHz": 175, "highest_NQR_line_MHz": 89.1}, "Te1": {"Vzz_1e21_V_per_m2": 9.02, "asymmetry": 0.33}, "Te2": {"Vzz_1e21_V_per_m2": 10.8, "asymmetry": 0.55}, "Te3": {"Vzz_1e21_V_per_m2": 14.4, "asymmetry": 0.8}}}, "structure": {"cell": {"a": 10.455, "b": 8.065, "c": 8.69, "beta": 126.52}, "sites": [["Pd", "2a", 0, 0, 0], ["Pd", "4f", 0.25, 0.25, 0.5], ["Ir", "2b", 0, 0.5, 0], ["Te", "4i", 0.0376, 0, 0.3343], ["Te", "4i", 0.4611, 0, 0.6698], ["Te", "8j", 0.211, 0.2553, 0.1584]], "relaxed_in": "r²SCAN+rVV10", "starting_structure": "a calculated one from the Alexandria database"}, "ground_state": {"method": "r²SCAN+rVV10", "program": "our DFT code", "energy_above_hull_meV_per_atom": 2, "magnetic_order": "none"}, "notes_on_the_results": {"notes": ["By Löwdin's projections in our DFT code, Ir's d orbitals hold 8.13 electrons, and dxy + dx²−y² − (dxz + dyz)/2 − dz² is −0.01, with z along the axis of Vzz. These counts move charge from anions to cations, so they compare only between sites with like neighbours, and to about 0.03 electron. A positive imbalance makes Vzz more positive, but uneven p orbitals, which aren't counted, often outweigh it.", "The gradient at Pd1 and Pd2 is what is left of large parts that cancel. In our repeats of gradients over 0.3 × 10²¹ V/m² that passed our other checks, our DFT code's and VASP's sizes differed by over a quarter at 3 of 36 sites of Pd.", "The gradient at Ir is less sure than the known error says.", "At Pd1, Pd2, Te1, Te2 and Te3, a coarser mesh of k-points may change the gradient by up to a quarter, or by 0.04 × 10²¹ V/m² where it is small."]}, "run_times": {"this_property": ["Our DFT code, r²SCAN+rVV10 single point with electric field gradients (12 atoms, 640 k-points): 72 s on 16 vCPUs (Intel Xeon).", "Our DFT code, r²SCAN+rVV10 single point with electric field gradients on a coarser k-mesh as a check (12 atoms, 288 k-points): 25 s on 4 vCPUs (AMD EPYC).", "Our DFT code, r²SCAN+rVV10 single point (12 atoms, 288 k-points): 26 s on 16 vCPUs (AMD EPYC).", "Together these used 28 vCPU-minutes."]}}